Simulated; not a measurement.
{"formula": "Er6CoTe2", "space_group": "Amm2", "property": "a calculation that gave no result", "of": {"calculation": "small strains"}, "method": {"name": "small strains, for the crystal as relaxed in r²SCAN+rVV10", "program": "Our DFT code for the ground state"}, "notes": ["The remaining notes are on the crystal's structure and ground state.", "Er is calculated as trivalent, with its 4f electrons held in the core, so their moment and levels are left out. Its PAW file is pslibrary's, regenerated with an added f projector that was set by agreement with VASP.", "r²SCAN+rVV10 can give a metal moments that are too large, or that the real one lacks, and can choose the wrong order."], "caution": "The crystal's structure or ground state is in some doubt; see the notes after the results.", "structure": {"cell": {"a": 3.888, "b": 14.305, "c": 8.11}, "sites": [["Er", "2a", 0, 0, 0], ["Er", "2b", 0.5, 0, 0.379], ["Er", "4d", 0, 0.1999, 0.4098], ["Er", "4e", 0.5, 0.1197, 0.7234], ["Co", "2a", 0, 0, 0.6365], ["Te", "4e", 0.5, 0.1653, 0.1089]], "relaxed_in": "r²SCAN+rVV10", "starting_structure": "a calculated one from the Materials Project"}, "ground_state": {"method": "r²SCAN+rVV10", "program": "our DFT code", "energy_above_hull_meV_per_atom": 10, "magnetic_order_without_4f_moments": "antiferromagnetic", "kind_of_order_is_decided_in_this_method": false}, "notes_on_the_results": {"notes": ["A strained cell's electrons did not reach self-consistency.", "The remaining notes are on the crystal's structure and ground state.", "The crystal's relaxation began in space group P-62m with 9 atoms in the primitive cell, and didn't keep that symmetry.", "The magnetic order is undecided, since the lowest states are too close to rank with confidence.", "A further run with spin–orbit coupling ended with markedly other moments than the ground state's, which may or may not be the coupling's doing.", "Its lanthanide's own metal may have a lower magnetic order or stacking than we have counted, which could raise the energy above the hull slightly."]}, "run_times": {"this_calculation": ["Our DFT code, r²SCAN+rVV10 relaxation in a fixed cell for the elastic constants, with its SCF unconverged, 5 runs (18 atoms, 420 k-points, spin-polarised): 10 to 22 min each on 16 vCPUs (AMD EPYC), summing to 86 min.", "Our DFT code, r²SCAN+rVV10 relaxation in a fixed cell for the elastic constants, 4 runs (18 atoms, 420 k-points, spin-polarised): from 22 min to 56 min (both of those: 6 steps) on 16 vCPUs (AMD EPYC), summing to 2.6 h.", "Together these used 65 vCPU-hours."]}}